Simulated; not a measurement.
{"material": "amorphous Ge₃₃Te₄₅Se₂₂", "nominal_atomic_percent": {"Ge": 33.0, "Se": 22.0, "Te": 45.0}, "how_its_cells_were_made": "A learned potential (a NEP) cooled 6 melts of about 100 atoms (starting temperature 1200 K) at 0.7 K/ps, under 0.3 GPa, and another, PET-MAD, annealed them. VASP, in r²SCAN+rVV10 without spin, then relaxed each glass's atoms and volume at 0 K. The melts were cooled under a load, which was chosen to bring six trial glasses near their measured densities. So fast a quench leaves more disorder than a real glass has, and the composition may really crystallise or unmix.", "cell": "Number 5 of 6. One cell's values scatter about the glass's.", "atoms_in_the_cell": {"Ge": 33, "Se": 22, "Te": 45}, "structure": {"method": "A learned potential's quench, last relaxed in r²SCAN+rVV10 by our DFT code.", "cubic_cell_side_angstrom": 14.807, "positions_angstrom": {"Ge": [[1.43, 14.0, 12.73], [10.98, 7.3, 1.69], [11.03, 3.54, 7.82], [4.46, 10.7, 4.83], [5.32, 1.41, 11.77], [7.72, 7.58, 10.26], [4.7, 14.04, 6.81], [4.55, 6.83, 5.18], [10.52, 12.32, 5.93], [0.08, 4.98, 5.75], [10.58, 8.9, 5.51], [0.72, 7.64, 12.12], [4.83, 9.22, 10.91], [3.74, 1.25, 0.09], [0.92, 1.08, 2.34], [1.98, 9.17, 1.96], [2.37, 5.24, 2.7], [6.97, 0.1, 1.36], [14.14, 5.68, 9.15], [1.48, 12.43, 6.8], [7.96, 1.2, 6.65], [7.13, 7.3, 13.41], [1.88, 13.19, 9.12], [0.71, 0.55, 9.42], [5.56, 7.02, 1.72], [6.64, 9.27, 2.4], [2.61, 7.01, 8.73], [11.3, 11.16, 0.32], [13.11, 1.0, 9.79], [14.8, 12.34, 0.87], [8.9, 0.34, 4.46], [11.04, 12.26, 9.91], [12.69, 11.4, 6.62]], "Se": [[2.36, 7.13, 4.39], [7.52, 13.62, 3.3], [14.25, 14.0, 14.06], [9.84, 9.53, 1.2], [2.98, 9.28, 9.46], [12.93, 9.47, 5.25], [12.86, 11.65, 2.08], [5.98, 8.81, 5.11], [7.07, 5.74, 0.33], [12.86, 11.0, 8.94], [2.65, 14.17, 5.69], [4.94, 2.88, 13.73], [4.79, 0.66, 2.13], [14.16, 13.15, 6.0], [1.63, 2.28, 0.39], [3.54, 13.91, 13.82], [9.14, 7.08, 12.14], [11.06, 14.16, 4.56], [1.94, 2.37, 4.09], [5.92, 12.08, 6.14], [9.36, 10.75, 4.63], [1.41, 1.29, 11.59]], "Te": [[1.62, 13.36, 2.6], [13.57, 7.91, 2.38], [7.05, 10.05, 9.8], [12.48, 10.29, 12.97], [4.34, 10.28, 13.21], [9.7, 6.94, 4.12], [11.27, 4.45, 0.69], [5.44, 6.63, 11.38], [12.26, 6.0, 13.25], [13.14, 1.24, 2.52], [10.07, 10.58, 11.66], [8.86, 3.63, 6.37], [0.11, 5.66, 13.9], [12.04, 1.19, 7.42], [0.98, 10.29, 14.44], [10.13, 13.53, 0.08], [9.13, 2.69, 3.32], [4.6, 5.76, 7.54], [1.49, 2.56, 7.92], [10.61, 4.04, 10.36], [14.32, 5.29, 2.98], [0.39, 7.56, 7.47], [6.94, 9.82, 14.17], [1.95, 5.57, 10.8], [4.45, 3.13, 9.88], [10.46, 8.63, 8.17], [2.1, 10.1, 5.79], [5.49, 1.56, 6.02], [4.41, 13.69, 9.38], [14.62, 2.02, 5.67], [7.19, 3.05, 10.27], [4.42, 10.84, 2.17], [11.66, 14.32, 11.33], [8.59, 1.98, 0.68], [13.09, 3.2, 11.28], [8.17, 0.57, 9.18], [3.09, 7.06, 0.57], [5.66, 5.14, 3.57], [12.38, 5.53, 6.81], [9.12, 12.59, 8.1], [7.48, 13.33, 14.09], [8.63, 6.57, 8.06], [1.3, 11.84, 11.26], [12.78, 2.2, 14.76], [13.13, 7.6, 10.77]]}}, "density": {"method": "The volume that VASP's r²SCAN+rVV10 gave after the learned potential's quench.", "known_error": "It was about 4% under the measured density in 32 chalcogenide glasses and films.", "g_per_cm3": 5.05}, "thermal_conductivity": {"method": "Calculated by the harmonic theory of Allen and Feldman, in r²SCAN+rVV10 without spin, by our plane-wave PAW DFT code. That relaxed the cell's atoms again at its volume, to 0.003 eV/Å, and found its force constants by perturbation theory, at 300 eV and Γ. They were interpolated to 4×4×4 wavevectors. The long-ranged forces of the Born charges are left out in this cell, where the filled and empty levels at that k-point, which may be a defect's, lie within 0.5 eV, and the levels there are smeared by 0.05 eV. A mode's diffusivity sums its couplings to the others by the heat flux, and we gave that sum's delta function a Gaussian's standard deviation of 0.32 meV, which is four spacings of the lower half of the modes. The modes have Bose–Einstein statistics, and the structure is frozen at every temperature. Anharmonicity, the long free paths of sound waves, any electrons' heat and a film's interfaces are left out.", "known_error": "It usually reads low, and it failed its check on changes. For about 35 chalcogenide glasses and films at room temperature, it gave a median of about 0.75 of the measured value, and 0.6 to 1.15 for eight in ten. Most bulk selenides read about 0.7, as did Ge₂Sb₂Te₅, the best-measured film, while one laboratory's films and two Te-rich glasses mostly read high. It followed the changes among bulk Ge–Ga–Se glasses, but among like tellurides it did worse than assuming none. Other temperatures are unchecked, and many such glasses soften or crystallise below 600 K.", "at_300_k_w_per_m_k": 0.136, "along_x_y_and_z_at_300_k_w_per_m_k": [0.133, 0.113, 0.164], "by_temperature_w_per_m_k": {"100 K": 0.127, "150 K": 0.132, "200 K": 0.135, "250 K": 0.136, "300 K": 0.136, "400 K": 0.137, "500 K": 0.137, "600 K": 0.137}}, "run_times": ["r²SCAN+rVV10 relaxation, perturbation theory and Allen–Feldman sums in our DFT code (100 atoms): 2,494 s on 16 vCPUs (AMD EPYC)."]}